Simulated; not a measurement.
{"formula": "CsICl6", "space_group": "C2/c", "property": "refractive index and optical absorption", "method": {"name": "r²SCAN with spin–orbit coupling, by independent particles, with the shift that would give HSE06's gap without the coupling, and without excitons, local fields or phonons", "program": "dft", "known_error": "In our tests it missed 15 measured gaps of compounds of Tl, Pb or Bi by 0.4 eV on average, mostly too low, and eight refractive indices were 4% too high."}, "notes": ["Each transition is smeared by 0.1 eV, which limits how well an onset is placed.", "The onsets share the error of HSE06's gap. In our tests on 150 semiconductors to which it gave 1 to 4 eV, HSE06 missed the measured gap by 0.3 eV on average, and was up to about 1 eV too narrow in ionic ones.", "The remaining notes are on the crystal's structure and ground state.", "The gap of a halide in r²SCAN+rVV10 is typically 25 to 35% too narrow, by our tests.", "With spin–orbit coupling a gap in r²SCAN+rVV10 is usually too narrow, so it needn't be nearer the real one than the gap without."], "caution": "The crystal's structure or ground state is in some doubt; see the notes after the results.", "values": {"refractive_index_at_long_wavelengths": 2.23, "electronic_permittivity": 4.98, "refractive_index_at_589_nm": 2.48, "refractive_index_at_589_nm_by_polarisation": {"along b": 2.46, "at 37° from c": 2.47, "at 48° from a": 2.5}, "birefringence_at_long_wavelengths": 0.023, "birefringence_at_589_nm": 0.041, "abbe_number": 4.5, "onset_of_direct_absorption_at_1_per_μm_eV": 2.81, "onset_above_band_gap_eV": 0.13, "onset_of_direct_absorption_at_10_per_μm_eV": 2.84, "direct_absorption_at_589_nm_per_μm": 0, "efficiency_of_an_ideal_solar_cell_0.5_μm_thick_by_direct_absorption_percent": 6.6}, "structure": {"cell": {"a": 12.303, "b": 6.361, "c": 12.362, "beta": 101.4}, "sites": [["Cs", "4e", 0, 0.1044, 0.25], ["I", "4c", 0.25, 0.25, 0], ["Cl", "8f", 0.0727, 0.3936, 0.891], ["Cl", "8f", 0.1477, 0.0701, 0.5385], ["Cl", "8f", 0.2129, 0.4215, 0.1708]], "relaxed_in": "r²SCAN+rVV10", "starting_structure": "a guess, made by putting other elements into another crystal's structure, and relaxing or resizing it with learned potentials"}, "ground_state": {"method": "r²SCAN+rVV10", "program": "dft", "energy_above_hull_meV_per_atom": 0, "magnetic_order": "none"}, "notes_on_the_results": {"notes": ["Every transition is moved up by 0.49 eV, which without the coupling would make the least direct gap 3.13 eV, as in HSE06. The coupling narrows r²SCAN's least direct gap by 0.32 eV, to 2.33 eV, which the shift makes 2.81 eV. It narrows r²SCAN's band gap by 0.31 eV, and the same change turns the 3.00 eV in HSE06 into 2.68 eV.", "Up to 10 eV, the mean ε₂, smoothed by 0.1 eV, has peaks of 6.0 at 3.0 eV, 8.7 at 3.7 eV and 6.2 at 5.3 eV.", "Sunlight (AM1.5G) offers 4.2 mA/cm² above the band gap of 2.68 eV, of which a film 500 nm thick on a mirror, with no reflection at its front, absorbs 3.0 by direct transitions. With only the radiative loss of a perfect absorber with that gap, a film's efficiency would be 6.6%.", "Without the coupling, by the same functional and shift, absorption would reach 1 per μm at 3.13 eV, which is 0.13 eV above its band gap of 3.00 eV; the index at 589 nm would be 2.44; the Abbe number would be 6.2; a film's efficiency would be 3.1%.", "The remaining notes are on the crystal's structure and ground state.", "Learned potentials relaxed some other structures of this formula and put them higher, and DFT didn't calculate them, so one may still be lower."]}, "run_times": {"this_property": ["r²SCAN single point (16 atoms, 24 k-points): 11 s on 4 vCPUs (Intel Xeon).", "r²SCAN single point (16 atoms, 80 k-points): 11 s on 16 vCPUs (Intel Xeon).", "r²SCAN single point with band energies (16 atoms, 24 k-points, bands at 63 k-points): 16 s on 16 vCPUs (Intel Xeon).", "r²SCAN single point with band energies (16 atoms, 24 k-points, bands at 10 k-points): 15 s on 4 vCPUs (Intel Xeon).", "HSE06 single point with band energies (16 atoms, 24 k-points, bands at 4 k-points): 38 s on 16 vCPUs (Intel Xeon).", "r²SCAN+SOC single point with band energies (16 atoms, 24 k-points, with a search for the band edges over many further k-points): 23 s on 16 vCPUs (Intel Xeon).", "r²SCAN+SOC single point with independent-particle optics (16 atoms, 64 k-points, 512-point k-mesh for the optics, 304 bands): 20 min on 16 vCPUs (Intel Xeon).", "r²SCAN single point with independent-particle optics (16 atoms, 64 k-points, 512-point k-mesh for the optics, 152 bands): 60 s on 16 vCPUs (Intel Xeon).", "r²SCAN single point with independent-particle optics (16 atoms, 50 k-points, 152 bands, k·p interpolation between the k-points): 84 s on 4 vCPUs (Intel Xeon).", "Together these used 6.1 vCPU-hours."]}}